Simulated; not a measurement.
{"formula": "Rb2OsCl5F", "space_group": "I4mm", "property": "magnetic ground state among collinear orders", "method": {"name": "r²SCAN+rVV10", "program": "dft", "known_error": "On insulators without a U in our tests, it told rightly whether a magnet has a net moment or is an antiferromagnet in 124 of 135, missed measured ordered moments by 0.4 μB on average, and gave an order to 9 of 22 that really have none. Its competing phases and elements may have used any of our builds. Put on one zero, their energies agreed within 0.13 meV per atom in nine of ten, but about one magnetic run in fifty ended in another state."}, "notes": ["The moments are spins alone, and a site's is that within a sphere whose radius is about 0.4 of its atom's shortest bond. That holds only a third to three quarters of a 4d or 5d ion's spin.", "A label such as Cl1 counts that element's sites, in the structure's order.", "The values with spin–orbit coupling rest on a further run, with no atom moved and the spins started along c. All the others leave it out.", "Without a U, the gap in r²SCAN+rVV10 of a compound with moments on an open d shell can be several times too narrow.", "With spin–orbit coupling a gap in r²SCAN+rVV10 is usually too narrow, so it needn't be nearer the real one than the gap without.", "The magnetic orders were compared without spin–orbit coupling, which is strong on Os, and can change which is lowest."], "caution": "Some of these results are doubtful; see the notes after them.", "structure": {"cell": {"a": 7.049, "c": 9.303}, "sites": [["Rb", "4b", 0, 0.5, 0], ["Os", "2a", 0, 0, 0.246], ["Cl", "2a", 0, 0, 0.0001], ["Cl", "8c", 0.2363, 0.2363, 0.2504], ["F", "2a", 0, 0, 0.4521]], "relaxed_in": "r²SCAN+rVV10", "starting_structure": "a calculated one from the Alexandria database"}, "values": {"magnetic_order": "antiferromagnetic", "kind_of_order_is_decided_in_this_method": true, "net_moment_μB_per_formula_unit": 0.0, "site_moments_μB": {"Os": [0.92, -0.92], "Cl1": [0.09, -0.09], "F": [0.12, -0.12]}, "with_spin_orbit": {"sizes_of_spin_moments_μB": {"Os": 0.88}}, "without_it_on_the_same_k_points": {"sizes_of_spin_moments_μB": {"Os": 0.92}}, "list_of_orders": [{"order": "the ground state's order (spins opposed in all of the Os–Os pairs at 6.82 Å and none at 7.05 Å)", "energy_meV_per_magnetic_atom": -9.8}, {"order": "spins opposed in half of the Os–Os pairs at 6.82 Å and all at 7.05 Å", "energy_meV_per_magnetic_atom": -5.2}, {"order": "spins opposed in half of the Os–Os pairs at 6.82 Å and half at 7.05 Å", "energy_meV_per_magnetic_atom": -5.1}, {"order": "parallel spins", "energy_meV_per_magnetic_atom": 0}]}, "ground_state": {"method": "r²SCAN+rVV10", "program": "dft", "energy_above_hull_meV_per_atom": 7}, "notes_on_the_results": {"notes": ["By their coarse meshes of k-points, the list's energies can be several meV off.", "Spins are opposed in all of the Os–Os pairs at 6.82 Å and in none at 7.05 Å. The spins form alternating (001) layers, 4.7 Å apart. With its spins parallel, the net moment is 2.00 μB per formula unit, which counts the spin outside the spheres too.", "This is the lowest state found from five collinear starts. The list's distances and energies, per Os, are from rougher runs with fewer k-points, on the structure relaxed from parallel spins. With the full k-points, and relaxed only where that promised a gain, this state lies 9.7 meV per Os below parallel spins. Relaxing this order promised next to no gain, so its structure is the one to which the parallel start relaxed. The list leaves out the state without moments, which lies at +756.", "By the formula's charges, its Os has four 5d electrons, and in an octahedron spin–orbit coupling usually leaves such an ion with no moment (J = 0). So the real crystal may well have no moments on Os, and no order of them. In our tests K₂OsBr₆ and Ba₂YIrO₆ kept their moments even with the coupling, though both are really non-magnetic (Warzanowski et al., doi:10.1103/PhysRevB.108.125120, 2023; and Hammerath et al., arXiv:1707.06027, 2017)."]}}